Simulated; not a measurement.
{"material": "amorphous Zr₇₄Hf₂₀Si₆ oxide", "nominal_atomic_percent": {"Hf": 6.67, "O": 66.67, "Si": 2.0, "Zr": 24.67}, "how_its_cells_were_made": "The learned potential PET-MAD-S 1.6 cooled 6 melts of about 102 atoms (starting temperature 3700 to 4100 K) at 81 to 260 K/ps, with its pressure corrected to DFT's, to 45% of their starting temperature, and then to 300 K in a few ps. VASP, in r²SCAN+rVV10 without spin, then relaxed each glass's atoms and volume at 0 K. Springs kept the hot anions from pairing. So fast a quench leaves more disorder than a real glass has, and the composition may really crystallise or unmix.", "cell": "Number 3 of 6. One cell's values scatter about the glass's.", "atoms_in_the_cell": {"Hf": 6, "O": 66, "Si": 2, "Zr": 25}, "structure": {"method": "A learned potential's quench, last relaxed in r²SCAN+rVV10 by our DFT code.", "cubic_cell_side_angstrom": 10.686, "positions_angstrom": {"Hf": [[8.5, 1.9, 8.68], [1.0, 4.74, 9.42], [2.14, 1.96, 0.82], [6.97, 9.1, 7.62], [2.66, 9.9, 5.86], [1.37, 9.55, 10.36]], "O": [[2.74, 5.61, 8.51], [1.83, 3.82, 4.58], [0.7, 0.22, 1.25], [0.17, 5.94, 4.41], [9.05, 0.45, 2.46], [3.8, 1.87, 8.0], [6.32, 10.37, 6.28], [4.88, 8.04, 1.86], [7.32, 4.68, 10.67], [6.51, 1.76, 9.33], [6.39, 2.08, 1.73], [1.95, 2.95, 9.65], [2.2, 6.3, 2.7], [8.38, 10.6, 8.25], [1.7, 3.56, 7.35], [7.61, 2.16, 4.85], [10.58, 8.3, 2.92], [8.69, 2.04, 0.03], [1.89, 5.38, 0.43], [0.0, 0.47, 9.4], [0.66, 1.5, 3.87], [2.44, 6.38, 5.9], [4.81, 5.59, 4.17], [6.12, 10.44, 3.02], [2.45, 8.75, 1.4], [0.3, 8.55, 8.66], [1.72, 10.21, 7.7], [2.65, 3.24, 2.33], [4.78, 2.48, 4.69], [5.11, 4.41, 9.41], [0.4, 3.24, 1.03], [7.35, 7.48, 1.22], [5.0, 7.07, 10.08], [5.01, 10.5, 0.81], [9.72, 4.16, 6.12], [1.0, 8.55, 6.04], [7.41, 10.3, 0.66], [9.88, 3.63, 9.17], [6.03, 7.79, 4.54], [3.48, 8.19, 4.36], [3.64, 8.48, 6.98], [10.21, 1.57, 7.11], [9.9, 3.48, 3.62], [5.99, 7.27, 7.33], [4.07, 0.08, 4.62], [8.26, 5.66, 8.07], [5.64, 9.72, 9.05], [2.62, 0.41, 10.03], [4.95, 4.82, 6.65], [7.51, 5.14, 5.67], [1.84, 9.76, 3.91], [9.91, 8.81, 0.24], [7.5, 7.81, 9.39], [0.33, 6.08, 7.82], [7.02, 4.66, 3.15], [7.63, 3.19, 7.42], [8.87, 8.38, 7.14], [9.74, 10.59, 5.2], [3.06, 0.83, 2.36], [9.77, 5.35, 2.02], [4.15, 2.38, 0.19], [4.82, 5.39, 1.47], [8.31, 6.98, 3.41], [2.18, 1.23, 5.99], [9.99, 5.98, 10.36], [2.46, 7.91, 9.78]], "Si": [[6.34, 0.49, 1.57], [8.34, 4.53, 6.94]], "Zr": [[9.41, 0.22, 0.51], [9.45, 7.25, 8.85], [3.26, 6.81, 0.81], [1.05, 4.94, 6.03], [4.78, 0.9, 9.52], [9.34, 7.32, 1.62], [2.71, 1.95, 4.11], [6.06, 8.65, 0.14], [4.64, 7.02, 5.7], [8.9, 5.17, 4.04], [2.01, 7.55, 7.8], [1.51, 7.58, 4.11], [6.22, 6.7, 2.89], [9.67, 2.03, 5.07], [5.9, 4.11, 4.82], [10.64, 10.36, 3.32], [10.19, 10.0, 7.21], [9.21, 4.01, 0.4], [6.06, 0.79, 4.75], [3.78, 3.92, 7.99], [3.78, 9.67, 2.75], [1.58, 1.54, 8.1], [6.27, 6.02, 8.93], [1.11, 4.51, 2.62], [5.59, 3.74, 0.7]]}}, "density": {"method": "The volume that VASP's r²SCAN+rVV10 gave after the learned potential's quench.", "known_error": "It was 4% from the measured density (root mean square) in 45 oxide glasses and dense films.", "g_per_cm3": 6.07}, "thermal_conductivity": {"method": "Calculated by the harmonic theory of Allen and Feldman, in r²SCAN+rVV10 without spin, by our plane-wave PAW DFT code. That relaxed the cell's atoms again at its volume, to 0.003 eV/Å, and found its force constants by perturbation theory, at 500 eV and Γ. They were interpolated to 4×4×4 wavevectors, with the long-ranged forces of the Born charges. A mode's diffusivity sums its couplings to the others by the heat flux, and we gave that sum's delta function a Gaussian's standard deviation of 1.2 meV, which is four spacings of the lower half of the modes. The modes have Bose–Einstein statistics, and the structure is frozen at every temperature. Anharmonicity, the long free paths of sound waves, any electrons' heat and a film's interfaces are left out.", "known_error": "It usually reads low, and it failed its check on films. For about 55 bulk oxide glasses at room temperature, it gave a median 0.8 of the measured value, and 0.65 to 1.1 for eight in ten. About a quarter of those were measured as diffusivities, which we multiplied by our own heat capacities. For 19 oxide and nitride films the median was 0.8 too, but that range was 0.5 to 1.6, and it predicted the changes between one laboratory's films no better than assuming none. In–Zn and In–Ga–Zn oxides read 0.45 to 0.75, and no oxide of Hf or Zr could be checked. Other temperatures are nearly unchecked, and the cold values can be much lower still, as Si₃N₄'s was at 100 K.", "at_300_k_w_per_m_k": 0.942, "along_x_y_and_z_at_300_k_w_per_m_k": [0.871, 0.992, 0.961], "by_temperature_w_per_m_k": {"100 K": 0.45, "150 K": 0.64, "200 K": 0.778, "250 K": 0.874, "300 K": 0.942, "400 K": 1.02, "500 K": 1.07, "600 K": 1.1}}, "dielectric_response": {"method": "Perturbation theory in r²SCAN+rVV10 by our DFT code, on a shifted 2×2×2 mesh, with the ions' part from the harmonic modes at Γ. One soft mode can dominate that part in a cell.", "known_error": "These weren't themselves checked against measurements. In 356 oxide cells both constants were a median 2% above those of a method in VASP, whose static constant erred by about 25% against measured oxides. That one was 1.6 to 1.8 times too high for five of nine films with much La or Zr, and only 0.4 to 0.6 of the four highest measured constants, those of Nb₂O₅, SrTa₂O₆, LaLuO₃ and a bismuth borate.", "electronic_dielectric_constant": 4.55, "static_dielectric_constant": 21.2, "mean_born_charges_e": {"Hf": 5.01, "O": -2.51, "Si": 3.56, "Zr": 5.13}}, "notes_on_the_results": {"remarks": ["2 of the 6 melts showed Bragg peaks at first, and ended amorphous only when cooled again, faster."]}, "run_times": ["r²SCAN+rVV10 relaxation, perturbation theory with a field and Allen–Feldman sums in our DFT code (99 atoms): 519 s on 16 vCPUs (AMD EPYC)."]}